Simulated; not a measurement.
{"formula": "PdS", "space_group": "P4_2/m", "property": "point defect", "of": {"defect": "interstitial Li"}, "method": {"name": "r²SCAN supercell at one k-point, searched from several starting structures in PBEsol, corrected for its size, and set against HSE06's band edges", "program": "VASP 6.6.1, with our DFT code for the band edges and the permittivity, and pydefect 0.10.1 for the correction", "known_error": "This sort of defect wasn't checked systematically, but donors' levels deeper than 0.1 eV were 0.4 eV from measured ones on average, and anion vacancies' 0.6 eV; formation energies were 0.5 eV off for Schottky and Frenkel pairs, nearly all in halides, and a like calculation of neutral oxygen vacancies was 0.8 eV off."}, "notes": ["This method can miss carriers that trap themselves on low-spin Co in its oxides, so it may miss one on Pd here, and a shallow level may in truth be deep.", "Only its likeliest places were calculated, so a lower one may have been missed. Only the nearest neighbours are listed, so longer bonds may be left out."], "caution": "Some of these results are doubtful; see the notes after them.", "values": {"host_band_gap_eV": 0.85, "stable_charges": [1, 0], "transition_levels": [{"charges": "+1/0", "above_valence_band_eV": 0.83, "below_conduction_band_eV": 0.02, "kind": "shallow donor"}], "formation_energy_with_fermi_level_at_valence_band_top_eV": {"+1": -0.23, "0": 0.61}, "formation_energy_with_fermi_level_in_mid_gap_eV": 0.2, "growth_for_these_energies": {"favours_the_defect": "most", "chemical_potentials_from_elements_at_0_K_eV": {"Li": -1.84}, "in_equilibrium_with": ["solid Li₂S from the Materials Project", "solid Pd₁₆S₇ from the Materials Project"]}}, "structure": {"cell": {"a": 6.474, "c": 6.636}, "sites": [["Pd", "2c", 0, 0.5, 0], ["Pd", "2e", 0, 0, 0.25], ["Pd", "4j", 0.4681, 0.2573, 0], ["S", "8k", 0.193, 0.3079, 0.2287]], "relaxed_in": "r²SCAN", "starting_structure": "a measured one from the Crystallography Open Database"}, "ground_state": {"method": "r²SCAN", "program": "our DFT code", "energy_above_hull_meV_per_atom": 0, "magnetic_order": "none"}, "notes_on_the_results": {"notes": ["Charges from +1 to −1 were calculated, in a supercell of 64 atoms whose images lie 11.3 Å apart. There, at one mean-value k-point, away from Γ, VASP relaxed seven defect structures with PBEsol, and then, with r²SCAN, the best at each charge that the defect held. A relaxation stops, often at its first step in the second functional, once it is predicted to gain under 4 meV more in the first or 8 meV in the second, and that gain is counted. One that runs out of steps may have up to 50 meV left. The size correction (after Kumagai and Oba) uses a static permittivity of 18 to 20 by axis, from our DFT code's perturbation theory with r²SCAN. That functional gives this crystal a direct gap of only 0.29 eV, so the permittivity is a rough one, from a coarse k-mesh that avoids the points of high symmetry.", "Aligned by the mean electrostatic potential, HSE06's valence-band top lies 0.56 eV below r²SCAN's, and its conduction-band bottom 0.14 eV above r²SCAN's, whose gap is 0.15 eV with the supercell's settings. Unless it is said below, a deep level stays put while those edges move, so its depth changes by that edge's shift.", "The level (+1/0) is shallow: no deeper state of its electron was found by a search that began in PBEsol, and a hydrogen-like model with a calculated band mass of 0.41 free-electron masses binds it by roughly 0.016 eV.", "At a charge of +1, it has 4 S at 2.32 to 2.60 Å and 4 Pd at 2.40 to 2.55 Å.", "From its element at 0 K, whatever else that would form, it costs 1.84 eV less.", "With the Fermi level less than 0.23 eV above the valence-band top its energy is below zero, so it would form until it had pushed the Fermi level back.", "The remaining notes are on the crystal's structure and ground state.", "In r²SCAN, a gap as narrow as this crystal's is often half the real one, or less."]}, "run_times": {"this_property": ["Our DFT code, r²SCAN single point (16 atoms, 36 k-points): 7 s on 4 vCPUs (Intel Xeon 6975P-C).", "Our DFT code, HSE06 single point with band energies (16 atoms, 54 k-points, bands at 4 k-points): 82 s on 16 vCPUs (AMD EPYC).", "Our DFT code, HSE06 single point (16 atoms, 54 k-points): 77 s on 16 vCPUs (Intel Xeon).", "Our DFT code, r²SCAN single point with band energies (16 atoms, 5×5×5 k-mesh, bands at 4 k-points): 16 s on 4 vCPUs (Intel Xeon Platinum 8488C).", "Our DFT code, r²SCAN DFPT permittivity and Born charges with their ground state (16 atoms, 32 k-points): 11 min on 4 vCPUs (Intel Xeon Platinum 8488C).", "Our DFT code, r²SCAN DFPT Γ-point phonons with their ground state (16 atoms, 32 k-points): 68 min on 4 vCPUs (Intel Xeon Platinum 8259CL).", "pydefect, finite-size charge corrections, 7 runs: 2 to 3 s each on 4 vCPUs (AMD EPYC), summing to 15 s.", "Its runs, timed or not, include those on the perfect crystal, and any on an element, but not those behind its hull of competing phases."]}}